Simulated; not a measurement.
{"formula": "Hf2Pt2SnGe", "space_group": "Pm", "property": "band gap", "method": {"name": "HSE06, without phonons or spin–orbit coupling, but for the values that name the coupling", "program": "dft", "known_error": "In our tests on nine compounds of Pd, Pt or Ir without moments, none an oxide, fluoride or chloride, HSE06 missed the measured gap by 0.3 eV on average, either way."}, "notes": ["The change that spin–orbit coupling makes to the gap is from HSE06 made self-consistent with it.", "HSE06's band edges weren't searched for again with the coupling, so its gap with that may really be narrower."], "caution": "The crystal's structure or ground state is in some doubt; see the notes after the results.", "values": {"band_gap_eV": 1.33, "gap_type": "direct", "valence_top_at": "Γ", "conduction_bottom_at": "Γ", "least_direct_gap_eV": 1.33, "band_gap_with_spin_orbit_eV": 1.23, "least_direct_gap_with_spin_orbit_eV": 1.23}, "structure": {"cell": {"a": 10.815, "b": 4.416, "c": 10.818, "beta": 109.5}, "sites": [["Hf", "1a", 0, 0, 0], ["Hf", "1a", 0.2441, 0, 0.7517], ["Hf", "1a", 0.4933, 0, 0.4897], ["Hf", "1a", 0.7492, 0, 0.2476], ["Hf", "1b", 0.1211, 0.5, 0.3674], ["Hf", "1b", 0.37, 0.5, 0.1225], ["Hf", "1b", 0.6267, 0.5, 0.8767], ["Hf", "1b", 0.8686, 0.5, 0.6216], ["Pt", "1a", 0.2442, 0, 0.9992], ["Pt", "1a", 0.497, 0, 0.7473], ["Pt", "1a", 0.7408, 0, 0.4919], ["Pt", "1a", 0.9981, 0, 0.244], ["Pt", "1b", 0.1201, 0.5, 0.6271], ["Pt", "1b", 0.3695, 0.5, 0.3662], ["Pt", "1b", 0.6271, 0.5, 0.1278], ["Pt", "1b", 0.8777, 0.5, 0.8773], ["Sn", "1a", 0.4977, 0, 0.999], ["Sn", "1a", 0.7472, 0, 0.7473], ["Sn", "1a", 0.9964, 0, 0.4972], ["Sn", "1b", 0.3708, 0.5, 0.6218], ["Ge", "1a", 0.2459, 0, 0.2454], ["Ge", "1b", 0.1212, 0.5, 0.8739], ["Ge", "1b", 0.6207, 0.5, 0.3703], ["Ge", "1b", 0.8736, 0.5, 0.1227]], "relaxed_in": "r²SCAN", "starting_structure": "a calculated one from the Open Quantum Materials Database"}, "ground_state": {"method": "r²SCAN", "program": "dft", "energy_above_hull_meV_per_atom": 15, "band_gap_eV": 1.14, "band_gap_with_spin_orbit_eV": 1.03, "magnetic_order": "none"}, "notes_on_the_results": {"notes": ["The remaining notes are on the crystal's structure and ground state.", "The ground state's band edges weren't searched for again with spin–orbit coupling, so its gap with that may be too wide."]}, "run_times": {"this_property": ["HSE06 single point with band energies (24 atoms, 48 k-points, bands at 4 k-points): 3.1 min on 32 vCPUs (Intel Xeon).", "HSE06 single point (24 atoms, 12 k-points): 59 s on 16 vCPUs (Intel Xeon).", "HSE06+SOC single point (24 atoms, 12 k-points): 7.9 min on 32 vCPUs (Intel Xeon).", "Together these used 6.2 vCPU-hours."]}}